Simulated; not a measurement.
{"material": "GaN with Mg on 12.5% of the cation sites and compensating vacancies on 4.17% of the N sites, stress-free", "series": ["Wurtzites with 6 Mg on cation sites and 2 anion vacancies, in a cell of 48 formula units, stress-free: the host changes", "GaN with 3n Mg on cation sites and n anion vacancies, in a cell of 48 formula units, stress-free: the number n changes", "GaN with 6 X on cation sites and 2 anion vacancies, in a cell of 48 formula units, stress-free: the element X changes"], "method": "Plane-wave PAW DFT in our DFT code, with static nuclei, in a neutral periodic cell of 48 formula units, Ga42Mg6N46. Structures were searched with the learned potential PET-MAD, which also proposed the steps, and relaxed on r²SCAN+rVV10's forces at the k-point (¼, ¼, ¼). Values in r²SCAN, PBEsol and LDA are each relaxed again in that functional, on its own lattice, and HSE06's are single points on the r²SCAN+rVV10 structures. Energies, gaps and charges are taken on four k-points that include Γ, after a search for lower electronic states, which also tries spin in the main method, and in the others if the gap is narrow. A gap is between the last filled and the first empty level there, a defect's included. The smooth cutoff is centred at 570 eV, or 510 eV in HSE06. The cell's size and c/a are free, and it keeps its hexagonal or cubic shape. The cations are in one fixed quasi-random arrangement. Coordinations are Hoppe's effective ones, with their weighted bond lengths. PET-MAD tried each compensating vacancy or guest anion on each site in turn, separately in each stress-free phase. The layered structure is the wurtzite's own cell, relaxed with each column's mean buckling held at zero, so it needn't be a minimum. Rock salt and zinc blende have a quasi-random arrangement of their own. Two cells' levels are lined up by the mean electrostatic potential at their N atoms. There is no vibrational, surface or interface energy.", "known_errors": ["The checks against measurements give mean differences, for r²SCAN+rVV10 unless another method is named. Our marks were set beforehand. A value's is in brackets, and changes between compositions or stresses have to be within 50% of their size, with 80% going the right way.", "The lattice constant a, against AlScN and GaScN films: 0.8% off on 13 values (mark 1%); the changes are 31% off; 9 of 9 go the right way. This met our marks.", "The ratio c/a, against AlScN, AlBN, GaScN and ZnMgO films: 0.9% off on 20 values (mark 1.5%); the changes are 33% off; 12 of 12 go the right way. This met our marks.", "The HSE06 gap, against AlScN, AlBN, AlYN and ZnMgO films: 12% off on 13 values (mark 10%); the changes are 39% off; 7 of 8 go the right way. This missed our marks.", "The dopant's share past which rock salt is lower than wurtzite, against where it first appears in films: 33% off on 4 values (mark 25%). This missed our marks. It's 49% against 35 to 40% in AlScN, 37% against 58% in ZnMgO, and 19% against 30% in AlCrN.", "Other dopants weren't checked, nor the effects of vacancies or strain.", "VASP's r²SCAN+rVV10 differs by 1% on 7 energies (of 339 meV per formula unit on average).", "In undoped crystals, on 33 energies (of 350 meV per formula unit on average), the differences from the RPA are 3% for r²SCAN+rVV10, 5% for r²SCAN, 9% for PBEsol, 6% for LDA and 4% for HSE06.", "A doped cell's stress-free phases are searched twice, the second time harder. So a lower form may remain.", "Another quasi-random arrangement of the dopants changed 36 energies between phases by 5% on average, and 27 meV per formula unit at most."], "energy_over_the_wurtzite_phase_meV_per_formula_unit": {"layered hexagonal (held flat)": {"r²SCAN+rVV10": 355.1, "r²SCAN": 364.5, "PBEsol": 340.8, "LDA": 352.8, "HSE06": 363.8, "methods_agree_on_the_sign": "yes"}, "rock salt": {"r²SCAN+rVV10": 598.7, "r²SCAN": 649.4, "PBEsol": 576.4, "LDA": 585.5, "HSE06": 662.8, "methods_agree_on_the_sign": "yes"}, "zinc blende": {"r²SCAN+rVV10": 29.3, "r²SCAN": 28.8, "PBEsol": 27.8, "LDA": 28.2, "HSE06": 35.1, "methods_agree_on_the_sign": "yes"}}, "lowest_of_these": {"r²SCAN+rVV10": "wurtzite", "r²SCAN": "wurtzite", "PBEsol": "wurtzite", "LDA": "wurtzite", "HSE06": "wurtzite"}, "changes": {"from": "GaN, stress-free", "the layered hexagonal (held flat) phase's energy over the wurtzite phase's, in meV per formula unit": {"r²SCAN+rVV10": -135.1, "r²SCAN": -130.9, "PBEsol": -127.3, "LDA": -134.2, "HSE06": -125.9, "methods_agree_on_the_sign": "yes"}, "the rock salt phase's energy over the wurtzite phase's, in meV per formula unit": {"r²SCAN+rVV10": -292.6, "r²SCAN": -297.7, "PBEsol": -284.1, "LDA": -295.1, "HSE06": -292.3, "methods_agree_on_the_sign": "yes"}, "the zinc blende phase's energy over the wurtzite phase's, in meV per formula unit": {"r²SCAN+rVV10": 15.6, "r²SCAN": 14.8, "PBEsol": 16.2, "LDA": 17.4, "HSE06": 16.2, "methods_agree_on_the_sign": "yes"}, "the wurtzite phase's gap, in eV": {"r²SCAN+rVV10": -1.63, "r²SCAN": -1.53, "PBEsol": -1.43, "LDA": -1.64, "HSE06": -1.83, "methods_agree_on_the_sign": "yes"}, "the wurtzite phase's last filled and first empty levels, in eV": {"HSE06": [0.0, -1.83]}}, "phases": {"wurtzite": {"search": "PET-MAD relaxed 171 starts, of which 171 kept this phase, and r²SCAN+rVV10 refined 18.", "r²SCAN+rVV10": {"a_A": 3.21, "c_A": 5.204, "c_over_a": 1.621, "mean_u": 0.3796, "least_and_most_buckling_of_a_column_A": [0.34, 0.71], "volume_per_cation_site_A3": 23.23, "by_element": {"Ga": {"coordination": 3.9, "bond_A": 1.943, "bader_charge_e": 1.65}, "Mg": {"coordination": 3.2, "bond_A": 1.996, "bader_charge_e": 1.67}, "N": {"coordination": 4.0, "bond_A": 1.948, "bader_charge_e": -1.72}}}, "r²SCAN": {"a_A": 3.218, "c_A": 5.216}, "PBEsol": {"a_A": 3.216, "c_A": 5.217}, "LDA": {"a_A": 3.185, "c_A": 5.17}, "gap_eV": {"r²SCAN+rVV10": 0.74, "r²SCAN": 0.83, "PBEsol": 0.46, "LDA": 0.49, "HSE06": 1.43}, "lowest_sites_found": [{"what": "anion vacancy", "bonded_sites": ["Ga", "Mg", "Mg", "Mg"], "nearest_dopant_A": 2.0, "nearest_vacancy_A": 6.1}, {"what": "anion vacancy", "bonded_sites": ["Ga", "Ga", "Mg", "Mg"], "nearest_dopant_A": 2.0, "nearest_vacancy_A": 6.1}]}, "layered hexagonal (held flat)": {"r²SCAN+rVV10": {"a_A": 3.354, "c_A": 4.586, "c_over_a": 1.367, "mean_u": 0.5, "least_and_most_buckling_of_a_column_A": [0.0, 0.0], "volume_per_cation_site_A3": 22.33, "by_element": {"Ga": {"coordination": 3.8, "bond_A": 1.96, "bader_charge_e": 1.69}, "Mg": {"coordination": 3.7, "bond_A": 2.049, "bader_charge_e": 1.69}, "N": {"coordination": 3.9, "bond_A": 1.968, "bader_charge_e": -1.76}}}, "r²SCAN": {"a_A": 3.356, "c_A": 4.615}, "PBEsol": {"a_A": 3.358, "c_A": 4.609}, "LDA": {"a_A": 3.328, "c_A": 4.561}, "gap_eV": {"r²SCAN+rVV10": 0.33, "r²SCAN": 0.36, "PBEsol": 0.03, "LDA": 0.09, "HSE06": 0.92}, "last_filled_and_first_empty_levels'_shifts_from_the_wurtzite_phase_eV": {"HSE06": [0.44, -0.07]}}, "rock salt": {"search": "PET-MAD relaxed 171 starts, of which 171 kept this phase, and r²SCAN+rVV10 refined 18.", "r²SCAN+rVV10": {"a_A": 4.239, "volume_per_cation_site_A3": 19.04, "by_element": {"Ga": {"coordination": 5.5, "bond_A": 2.086, "bader_charge_e": 1.71}, "Mg": {"coordination": 5.8, "bond_A": 2.193, "bader_charge_e": 1.72}, "N": {"coordination": 5.7, "bond_A": 2.095, "bader_charge_e": -1.79}}}, "r²SCAN": {"a_A": 4.249}, "PBEsol": {"a_A": 4.252}, "LDA": {"a_A": 4.211}, "gap_eV": {"r²SCAN+rVV10": 1.25, "r²SCAN": 1.33, "PBEsol": 0.89, "LDA": 0.86, "HSE06": 1.92}, "last_filled_and_first_empty_levels'_shifts_from_the_wurtzite_phase_eV": {"HSE06": [0.18, 0.66]}, "lowest_sites_found": [{"what": "anion vacancy", "bonded_sites": ["Ga", "Ga", "Ga", "Ga", "Ga", "Ga"], "nearest_dopant_A": 4.7, "nearest_vacancy_A": 3.0}, {"what": "anion vacancy", "bonded_sites": ["Ga", "Ga", "Ga", "Ga", "Ga", "Ga"], "nearest_dopant_A": 4.7, "nearest_vacancy_A": 3.0}]}, "zinc blende": {"search": "PET-MAD relaxed 171 starts, of which 171 kept this phase, and r²SCAN+rVV10 refined 18.", "r²SCAN+rVV10": {"a_A": 4.533, "volume_per_cation_site_A3": 23.29, "by_element": {"Ga": {"coordination": 3.9, "bond_A": 1.939, "bader_charge_e": 1.62}, "Mg": {"coordination": 3.5, "bond_A": 2.014, "bader_charge_e": 1.67}, "N": {"coordination": 3.9, "bond_A": 1.947, "bader_charge_e": -1.7}}}, "r²SCAN": {"a_A": 4.543}, "PBEsol": {"a_A": 4.542}, "LDA": {"a_A": 4.5}, "gap_eV": {"r²SCAN+rVV10": 0.98, "r²SCAN": 1.06, "PBEsol": 0.7, "LDA": 0.76, "HSE06": 1.72}, "last_filled_and_first_empty_levels'_shifts_from_the_wurtzite_phase_eV": {"HSE06": [-0.08, 0.21]}, "lowest_sites_found": [{"what": "anion vacancy", "bonded_sites": ["Ga", "Ga", "Mg", "Mg"], "nearest_dopant_A": 2.0, "nearest_vacancy_A": 5.6}, {"what": "anion vacancy", "bonded_sites": ["Ga", "Ga", "Ga", "Mg"], "nearest_dopant_A": 2.0, "nearest_vacancy_A": 5.6}]}}, "r²SCAN+rVV10_structure_of_the_wurtzite_phase": {"cell_A": [[9.631, 0.0, 0.0], [0.0, 11.121, 0.0], [0.0, 0.0, 10.409]], "fractional_positions": {"Ga": "0.0013 0.9995 0.9998; 0.1680 0.2463 0.0027; 0.9987 0.1640 0.2500; 0.1602 0.4158 0.2510; 0.0001 0.9987 0.4977; 0.1657 0.2495 0.4964; 0.9972 0.1628 0.7500; 0.1355 0.3988 0.7641; 0.0010 0.5050 0.0027; 0.1675 0.7499 0.0029; 0.0028 0.6696 0.2514; 0.1657 0.9167 0.2513; 0.9983 0.5008 0.4999; 0.1639 0.7551 0.4990; 0.0018 0.6710 0.7508; 0.1652 0.9182 0.7492; 0.3340 0.9986 0.9990; 0.5013 0.2474 0.0011; 0.3287 0.1624 0.2522; 0.4725 0.3946 0.2657; 0.5012 0.2426 0.5008; 0.3343 0.1602 0.7509; 0.3360 0.5023 0.0071; 0.4982 0.7515 0.0023; 0.3340 0.6753 0.2534; 0.4993 0.9182 0.2506; 0.5033 0.7540 0.5007; 0.5020 0.9200 0.7490; 0.6676 0.9989 0.0000; 0.8333 0.2467 0.0009; 0.6703 0.1615 0.2513; 0.6685 0.9970 0.4982; 0.8326 0.2488 0.5010; 0.6667 0.1629 0.7491; 0.8343 0.4157 0.7450; 0.6682 0.5031 0.9543; 0.8383 0.7533 0.0014; 0.8375 0.9180 0.2493; 0.6697 0.5016 0.5055; 0.8352 0.7496 0.5007; 0.6702 0.6749 0.7454; 0.8350 0.9176 0.7492", "Mg": "0.3337 0.9990 0.4982; 0.5139 0.4017 0.7539; 0.3299 0.5043 0.4655; 0.3332 0.6962 0.7578; 0.8559 0.4046 0.2612; 0.6680 0.6955 0.2606", "N": "0.0020 0.0011 0.1864; 0.1653 0.2503 0.1884; 0.9981 0.1660 0.4385; 0.1554 0.4131 0.4377; 0.9997 0.0015 0.6873; 0.1680 0.2488 0.6882; 0.0014 0.1672 0.9374; 0.1692 0.4162 0.9417; 0.0059 0.5061 0.1855; 0.1677 0.7512 0.1892; 0.9999 0.6652 0.4392; 0.1582 0.9161 0.4345; 0.0038 0.5018 0.6907; 0.1575 0.7546 0.6848; 0.0013 0.6675 0.9377; 0.1666 0.9157 0.9393; 0.3325 0.0006 0.1874; 0.5020 0.2451 0.1886; 0.3322 0.1751 0.4350; 0.5089 0.4119 0.4428; 0.3323 0.9972 0.6961; 0.4982 0.2384 0.6858; 0.3341 0.1672 0.9403; 0.5001 0.4168 0.9494; 0.3356 0.4996 0.1983; 0.4930 0.7541 0.1853; 0.3336 0.6790 0.4407; 0.5095 0.9151 0.4345; 0.5096 0.7556 0.6869; 0.3335 0.6636 0.9462; 0.5014 0.9169 0.9385; 0.6679 0.9977 0.1869; 0.8318 0.2424 0.1853; 0.6691 0.1641 0.4384; 0.8315 0.4163 0.4509; 0.6703 0.9997 0.6876; 0.8335 0.2495 0.6905; 0.6666 0.1664 0.9376; 0.8371 0.4158 0.9391; 0.8442 0.7541 0.1852; 0.6687 0.6639 0.4480; 0.8345 0.9154 0.4376; 0.6711 0.5054 0.6975; 0.8377 0.7524 0.6894; 0.6690 0.6712 0.9403; 0.8346 0.9182 0.9371"}}, "run_times": ["one phase's search with PET-MAD, and its r²SCAN+rVV10 relaxations in our DFT code, 6 runs (94 atoms): 418 to 1,583 s each on 8 vCPUs (AMD EPYC, Intel Xeon).", "one route's r²SCAN+rVV10 relaxations and elastic bands in our DFT code, with starts and steps from PET-MAD (94 atoms): 3,982 s on 8 vCPUs (Intel Xeon).", "r²SCAN+rVV10 single points in our DFT code, with a search for lower electronic states and Bader charges (94 atoms): 1,276 s on 8 vCPUs (AMD EPYC).", "the phases, bands and saddle relaxed again in r²SCAN, in our DFT code, with steps from PET-MAD (94 atoms): 899 s on 8 vCPUs (Intel Xeon).", "r²SCAN single points in our DFT code, with a search for lower electronic states (94 atoms): 504 s on 8 vCPUs (Intel Xeon).", "the phases, bands and saddle relaxed again in PBEsol, in our DFT code, with steps from PET-MAD (94 atoms): 678 s on 8 vCPUs (Intel Xeon).", "PBEsol single points in our DFT code, with a search for lower electronic states (94 atoms): 550 s on 8 vCPUs (Intel Xeon).", "the phases, bands and saddle relaxed again in LDA, in our DFT code, with steps from PET-MAD (94 atoms): 551 s on 8 vCPUs (Intel Xeon).", "LDA single points in our DFT code, with a search for lower electronic states (94 atoms): 419 s on 8 vCPUs (Intel Xeon).", "HSE06 single points in our DFT code, with a search for lower electronic states (94 atoms): 137 s on one H100."]}